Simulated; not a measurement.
{"formula": "Ti2FeCo", "space_group": "Fm-3m", "property": "relaxed structure and formation energy", "method": {"name": "r²SCAN", "program": "dft", "known_error": "On magnetic metals in our tests, it missed measured formation enthalpies by 0.08 eV per atom and volumes by 2% on average. Its competing phases and elements may have used one too. Put on one zero, their energies agreed within 0.13 meV per atom in nine of ten, but about one magnetic run in fifty ended in another state."}, "notes": ["A learned potential took the relaxation's first steps, and DFT finished it. No distortion of lower symmetry was looked for, except any that an order of spins or orbitals brings, so the crystal may be unstable against one.", "The hull is built from a list of measured and predicted phases of these elements, in the same method. Most of those were relaxed by a learned potential and then loosely by DFT, which in a few left the potential's cell as it was.", "In our tests the cohesive energies of 22 transition metals missed by 0.4 eV per atom on average, and a compound carries its elements' errors in proportion.", "The states at the Fermi level are averaged over about 0.1 eV.", "The formation energy is relative to ω-Ti (lower in r²SCAN than its usual form), ferromagnetic bcc Fe and ferromagnetic fcc Co (lower in r²SCAN than its usual form).", "Our list of phases has no other structure of this formula, so none was compared.", "The relaxed crystal is itself among the listed phases, one from the Materials Project.", "r²SCAN puts the magnetic metals Cr, Fe and Co too low in energy beside many of their compounds, so one that has been made can seem unstable, most of all where that element is among its competing phases. In our tests, the formation energies of CoSb, Co₂P, Zr₂Co, HfCo₂, FeGe, FeSi and Cr₃Si lay about 0.1 to 0.2 eV per atom above measured ones, but those of Pt's alloys with Cr or Fe (CrPt₃, FePt, FePt₃ and Fe₃Pt) lay about as far below.", "r²SCAN can give a metal moments that are too large, or that the real one lacks, and can choose the wrong order."], "structure": {"cell": {"a": 5.962}, "sites": [["Ti", "8c", 0.25, 0.25, 0.25], ["Fe", "4a", 0, 0, 0], ["Co", "4b", 0.5, 0.5, 0.5]], "relaxed_in": "r²SCAN", "before_relaxation": {"source": "a calculated one from the Materials Project", "space_group": "Fm-3m", "cell": {"a": 5.962}, "sites": [["Ti", "8c", 0.25, 0.25, 0.25], ["Fe", "4a", 0, 0, 0], ["Co", "4b", 0.5, 0.5, 0.5]]}}, "values": {"formation_energy_eV_per_atom": -0.324, "energy_above_hull_meV_per_atom": 0, "cohesive_energy_eV_per_atom": 5.01, "band_gap_eV": 0.0, "states_at_fermi_level_per_eV_per_atom": 0.44, "unenhanced_sommerfeld_coefficient_mJ_per_K2_per_mol_of_atoms": 1.05, "density_g_per_cm3": 6.6, "volume_Å3_per_atom": 13.24, "magnetic_order": "ferrimagnetic", "kind_of_order_is_decided_in_this_method": true, "net_moment_μB_per_formula_unit": 0.98, "dimensions_of_bonding": 3, "is_polar": false, "nearest_neighbours_Å": {"Ti–Co": 2.58, "Ti–Fe": 2.58}, "neighbours": {"Ti": "4 Fe at 2.58 Å, 4 Co at 2.58 Å and 6 Ti at 2.98 Å", "Fe": "8 Ti at 2.58 Å and 6 Co at 2.98 Å", "Co": "8 Ti at 2.58 Å and 6 Fe at 2.98 Å"}, "lowest_mixture_of_other_formulas": [{"formula": "Ti3FeCo2", "space_group": "P-3m1", "share_of_atoms": 0.75, "formation_energy_eV_per_atom": -0.355, "structure_is_from": "Alexandria"}, {"formula": "TiFe", "space_group": "Pm-3m", "share_of_atoms": 0.25, "formation_energy_eV_per_atom": -0.228, "structure_is_from": "the Materials Project"}], "energy_above_that_mixture_meV_per_atom": -1}, "run_times": {"relaxation_and_ground_state": ["r²SCAN single point, 11 runs (spin-polarised): from 7 s (4 atoms, 9×9×9 k-mesh, light settings) to 67 s (8 atoms, 512 k-points, light settings) on 4 vCPUs (AMD EPYC), summing to 5.6 min.", "r²SCAN relaxation (4 atoms, 9×9×9 k-mesh, spin-polarised, 6 steps): 11 s on 4 vCPUs (AMD EPYC).", "r²SCAN relaxation, 3 runs (spin-polarised): from 12 s (8 atoms, 392 k-points, 5 steps) to 19 s (8 atoms, 864 k-points, 4 steps) on 16 vCPUs (AMD EPYC), summing to 44 s.", "r²SCAN single point, 9 runs: from 7 s (4 atoms, 1,024 k-points, light settings) to 40 s (8 atoms, 864 k-points, spin-polarised) on 4 vCPUs (AMD EPYC), summing to 2.7 min.", "r²SCAN single point with band energies (4 atoms, 16×16×16 k-mesh, bands at 145 k-points, spin-polarised): 14 s on 4 vCPUs (AMD EPYC).", "Together these used 46 vCPU-minutes."]}}